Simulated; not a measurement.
{"formula": "GaAl3Sb4", "space_group": "P-43m", "property": "doping limits", "method": {"name": "r²SCAN+rVV10 supercells of the charged native defects, at one k-point, corrected for their size, and set against HSE06's band edges", "program": "VASP 6.6.1, with our DFT code for the band edges and the permittivity, and pydefect 0.10.1 for the correction", "known_error": "Where two crystals' limits differed by 0.75 eV or more, the one with the lower value had reached the higher measured carrier density in 26 of 26 p-type pairs, mostly against three oxides, and 36 of 47 n-type ones, and in wide gaps the limits can be too hopeful by 0.7 eV or more."}, "notes": ["A limit is the Fermi level at which the first of these native defects costs nothing, and says nothing of whether a dopant dissolves or is shallow.", "The remaining notes are on the crystal's structure and ground state.", "Without spin–orbit coupling, a narrow gap in r²SCAN+rVV10 of a compound of Sb, Te, Hg or Tl can be too wide as well as too narrow.", "With spin–orbit coupling a gap in r²SCAN+rVV10 is usually too narrow, so it needn't be nearer the real one than the gap without."], "caution": "Some of these results are doubtful; see the notes after them.", "structure": {"cell": {"a": 6.146}, "sites": [["Ga", "1a", 0, 0, 0], ["Al", "3c", 0, 0.5, 0.5], ["Sb", "4e", 0.2494, 0.2494, 0.2494]], "relaxed_in": "r²SCAN+rVV10", "starting_structure": "an ordered model of a disordered alloy, made by putting other elements into a structure from the Materials Project or the Crystallography Open Database and relaxing it with the learned potential PET-OMat"}, "values": {"host_band_gap_eV": 1.12, "p_type_limit_above_valence_band_eV": -0.56, "n_type_limit_below_conduction_band_eV": -0.42, "growth_for_these_limits": "the best for each doping"}, "ground_state": {"method": "r²SCAN+rVV10", "program": "our DFT code", "energy_above_hull_meV_per_atom": 2, "magnetic_order": "none"}, "notes_on_the_results": {"notes": ["The limits are from vacancies of Ga, Al and Sb; interstitial Ga, Al and Sb; the antisites Sb on Ga, Sb on Al, Ga on Sb, Ga on Al and Al on Sb. Net charges are in brackets, with any spin. With its electrons paired, each is taken at its usual charges, or, if it has none, at growing charges of both signs, up to one that is too great for it, and beyond 4 only as far as its ions' full charges lead. Unpaired electrons are tried where one of those states has a level for them. A listed state needn't be the defect's stable one anywhere in the gap, and at a high charge may include carriers that the host traps beside it. The supercell has 48 atoms, and its images lie 10.6 Å apart. There, at one mean-value k-point, away from Γ, VASP relaxed 51 defect structures with PBEsol, and then, with r²SCAN+rVV10, each defect's best at each charge that it held. A relaxation stops, often at its first step in the second functional, once it is predicted to gain under 4 meV more in the first or 8 meV in the second, and that gain is counted. One that runs out of steps may have up to 50 meV left. The size correction (after Kumagai and Oba) uses a static permittivity of 12.5.", "Aligned by the mean electrostatic potential, HSE06's valence-band top lies 0.19 eV below r²SCAN+rVV10's, and its conduction-band bottom 0.18 eV above r²SCAN+rVV10's, whose gap is 0.75 eV with the supercell's settings. These values leave out spin–orbit coupling, which narrows the ground state's gap by 0.21 eV. The chemical potentials are bounded by the crystal's competing phases, calculated in our DFT code with r²SCAN+rVV10 at 0 K. Any lower form of its own formula is ignored. These energies put the crystal 2 meV per atom above its competing phases of other formulas, which is within the functional's error, so it is taken as level with them, which narrows the chemical potentials' range or fixes them.", "p-type limit: −0.56 eV, counted from the valence-band top into the gap, and so inside the band. Only with the Fermi level there would interstitial Al (3+) and Sb on Al (2+) cost nothing. This is with chemical potentials, counted from the elements at 0 K, of −0.03 eV for Ga, −0.09 eV for Al and −0.38 eV for Sb, in equilibrium with solid AlSb from the Materials Project and solid GaSb from the Materials Project.", "In that growth, with the Fermi level at the valence-band top, the formation energies, in the order in which the donors would pin it, are 1.68 eV for interstitial Al (3+), 1.12 eV for Sb on Al (2+), 1.19 eV for Sb on Ga (2+), 1.62 eV for interstitial Al (2+, spin 1/2), 2.44 eV for interstitial Ga (3+), 1.75 eV for interstitial Ga (2+, spin 1/2), 3.10 eV for interstitial Sb (3+), 3.24 eV for the Sb vacancy (3+), 1.34 eV for interstitial Ga (+), 1.58 eV for Sb on Ga (+, spin 1/2), 1.60 eV for Sb on Al (+, spin 1/2), 3.21 eV for the Sb vacancy (2+, spin 1/2), 3.30 eV for interstitial Sb (2+, spin 1/2), 3.00 eV for interstitial Sb (+) and 3.04 eV for the Sb vacancy (+). Where a defect costs more at a greater charge, by these energies it never takes that charge with the Fermi level in the gap. Interstitial Al (3+) has 4 Sb at 2.74 Å and 6 Al at 3.10 to 3.16 Å.", "n-type limit: −0.42 eV, counted from the conduction-band bottom into the gap, and so inside the band. Only with the Fermi level there would the Ga vacancy (3−) and Ga on Sb (2−) cost nothing. This is with chemical potentials, counted from the elements at 0 K, of −0.17 eV for Ga, −0.23 eV for Al and −0.24 eV for Sb, in equilibrium with solid AlSb from the Materials Project and solid GaSb from the Materials Project.", "In that growth, with the Fermi level at the conduction-band bottom, the formation energies, in the order in which the acceptors would pin it, are 1.27 eV for the Ga vacancy (3−), 0.85 eV for Ga on Sb (2−), 1.29 eV for the Al vacancy (3−), 1.55 eV for Al on Sb (2−), 1.62 eV for the Ga vacancy (2−, spin 1/2), 1.64 eV for the Al vacancy (2−, spin 1/2), 3.80 eV for the Sb vacancy (4−, spin 1/2), 3.13 eV for the Sb vacancy (3−), 1.36 eV for Ga on Sb (−, spin 1/2), 3.04 eV for the Sb vacancy (2−, spin 1/2), 1.99 eV for Al on Sb (−, spin 1/2), 2.90 eV for the Sb vacancy (−) and 3.17 eV for interstitial Sb (−). Where a defect costs more at a greater charge, by these energies it never takes that charge with the Fermi level in the gap. Around the Ga vacancy (3−), its 4 nearest Sb (at first 2.65 Å away) move about 0.25 Å inwards.", "Interstitial Sb (3−), interstitial Sb (2−), Ga on Al (2−) and Ga on Al (−) are left out, since each doesn't hold that charge here, and gives electrons to the conduction band or to distant atoms. Whether a defect holds a charge was tested only in PBEsol or r²SCAN, so a state that is left out might be held with the Fermi level between r²SCAN's band edge and HSE06's. The n-type limit lies beyond r²SCAN's own band edge, so such a state could pin the Fermi level sooner. A hole or an electron in a wide orbital that is made of a band's own states is taken to move with that band's edge from r²SCAN to HSE06. The formation energies above include that change, which is 0.38 eV for interstitial Ga (3+) and 0.19 eV for interstitial Ga (2+, spin 1/2)."]}, "run_times": {"this_property": ["Our DFT code, r²SCAN single point, 2 runs (8 atoms): 5 s (54 k-points) and 8 s (256 k-points) on 4 vCPUs (AMD EPYC).", "Our DFT code, r²SCAN single point with band energies, 3 runs (8 atoms, 5×5×5 k-mesh): from 6 s (bands at 4 k-points) to 11 s (bands at 36 k-points) on 4 vCPUs (AMD EPYC), summing to 23 s.", "Our DFT code, HSE06 single point (8 atoms, 54 k-points): 17 s on 16 vCPUs (AMD EPYC).", "Our DFT code, r²SCAN DFPT Γ-point phonons, permittivity and Born charges with their ground state (8 atoms, 5×5×5 k-mesh, 7×7×7 k-mesh for the density and further k-points of its own for the field's response): 27 s on 16 vCPUs (AMD EPYC).", "pydefect, finite-size charge corrections, 79 runs: 2 to 3 s each on 4 vCPUs, summing to 3.1 min.", "Its runs, timed or not, include those on the perfect crystal, and any on an element, but not those behind its hull of competing phases."]}}